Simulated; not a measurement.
{"formula": "K2EuGeSe5", "space_group": "P2_1/c", "property": "relaxed structure and ground state", "method": {"name": "RPBE", "program": "dft", "in_general": "The crystal is relaxed with density functional theory in a plane-wave PAW code, using RPBE, a GGA functional, with spin. DFT starts from a learned potential's guess (PET-MAD or PET-OMat) where that lies near the starting structure, and from the starting structure too where the guess goes far. A few collinear magnetic orders are tried wherever a moment survives, and the relaxation keeps the starting symmetry unless such an order lowers it. All this is at 0 K, for perfectly ordered crystals, without zero-point energy, spin–orbit coupling, a Hubbard U or long-range dispersion forces.", "caveats": ["The ground state's runs didn't search the filling of the open d or f shell, so a state of lower energy, perhaps with a gap, may have been missed."]}, "notes": ["Eu's 4f electrons are in the valence. Functionals often place such levels poorly, and we haven't tested RPBE on them."], "caution": "Some of these results are doubtful; see the notes after them.", "structure": {"cell": {"a": 12.145, "b": 10.431, "c": 9.248, "beta": 90.36}, "sites": [["K", "4e", 0.0262, 0.2078, 0.0134], ["K", "4e", 0.2093, 0.5378, 0.8746], ["Eu", "4e", 0.4821, 0.2131, 0.1201], ["Ge", "4e", 0.2549, 0.023, 0.8084], ["Se", "4e", 0.074, 0.5036, 0.2063], ["Se", "4e", 0.2647, 0.6472, 0.4924], ["Se", "4e", 0.287, 0.2327, 0.9025], ["Se", "4e", 0.4086, 0.5164, 0.1459], ["Se", "4e", 0.4229, 0.5754, 0.666]], "relaxed_in": "RPBE", "starting_structure": "a measured one from the Crystallography Open Database", "before_relaxation": {"space_group": "P2_1/c", "cell": {"a": 11.806, "b": 9.963, "c": 8.946, "beta": 91.19}, "sites": [["K", "4e", 0.0559, 0.1995, 0.0395], ["K", "4e", 0.1978, 0.5559, 0.8743], ["Eu", "4e", 0.4837, 0.2306, 0.1053], ["Ge", "4e", 0.253, 0.0207, 0.7908], ["Se", "4e", 0.0697, 0.5143, 0.1945], ["Se", "4e", 0.2468, 0.6306, 0.5004], ["Se", "4e", 0.2878, 0.2446, 0.8572], ["Se", "4e", 0.4037, 0.5381, 0.1352], ["Se", "4e", 0.4079, 0.566, 0.6589]]}}, "values": {"volume_Å3_per_atom": 32.54, "density_g_per_cm3": 3.96, "formation_energy_eV_per_atom": -0.984, "band_gap_eV": 0.0, "magnetic_order": "ferromagnetic", "net_spin_moment_μB_per_formula_unit": 6.99, "largest_atomic_spin_moment_μB": 6.81}, "measured": ["Measured at 167 K: a = 11.806 Å, b = 9.963 Å, c = 8.946 Å and β = 91.19° (Evenson and Dorhout, Inorganic Chemistry, 2001; COD 4319633). The relaxed volume is 11.4% larger. In the measured cell, the relaxed fractional coordinates put the farthest atom 0.42 Å from its measured place. One Se atom's nearest Se in the measured crystal lies at 2.44 Å, and in the relaxed one those two lie 2.61 Å apart. Either the calculation or the measurement may be at fault, since published coordinates are often much less sure than the cell."], "notes_on_the_results": {"notes": ["Relaxed K₂EuGeSe₅: space group P2_1/c, 36 atoms in the primitive cell, 32.54 Å³ per atom, 3.96 g/cm³", "Neighbours: K1 has 6 Se at 3.35 to 3.83 Å. K2 has 7 Se at 3.27 to 3.78 Å. Eu has 9 Se at 3.11 to 3.98 Å [1 more Se at 4.74 Å]. Ge has 4 Se at 2.39 to 2.46 Å [GeSe₄ tetrahedron, angles 103 to 116°]. Se1 has 1 Ge at 2.40 Å and 6 K at 3.51 to 3.83 Å. Se2 has 1 Ge at 2.46 Å, 1 Se at 2.61 Å (Ge–Se–Se 105°), 1 Eu at 3.33 Å and 3 K (1 at 3.52, 1 at 3.59 and 1 at 3.78 Å). Se3 has 1 Ge at 2.39 Å, 2 Eu at 3.11 and 3.58 Å and 2 K at 3.33 and 3.35 Å. Se4 has 1 Ge at 2.44 Å, 1 Se at 2.84 Å (Ge–Se–Se 97°), 3 Eu (1 at 3.26, 1 at 3.30 and 1 at 3.98 Å) and 1 K at 3.48 Å. Se5 has 2 Se at 2.61 and 2.84 Å, 3 Eu (1 at 3.12, 1 at 3.17 and 1 at 3.23 Å) and 1 K at 3.27 Å. The shortest K–Ge distance is 3.89 Å.", "DFT ends in this structure both from the starting structure and from a learned potential's guess.", "Formation energy: −0.984 eV per atom, from bcc K (space group Im-3m), hcp Eu (space group P6_3/mmc, ferromagnetic in RPBE; RPBE puts this form 24 meV per atom lower than bcc Eu), Ge (space group Fd-3m) and trigonal Se (space group P3_121).", "Magnetism: undecided, since the lowest states are too close to rank with confidence. One has opposed spins and no net moment, and the results here are for another, which is ferromagnetic, with a net moment of 6.99 μB per formula unit (μ₀M = 0.278 T). The moments within atomic spheres, whose radii are about 0.4 of each atom's shortest bond and so grow with it, are Eu 6.81 μB.", "This is the lowest state found from 13 collinear starts. On the structure relaxed from parallel spins, rougher runs with fewer k-points give the states these energies in meV per Eu, by the share of Eu–Eu pairs that are opposed: none at 4.69 Å, none at 4.99 Å, none at 5.76 Å and all at 12.15 Å, −0.2; all at 4.69 Å, all at 4.99 Å, none at 5.76 Å and all at 12.15 Å, −0.1; all at 4.69 Å, all at 4.99 Å, none at 5.76 Å and none at 12.15 Å, 0.0; parallel, 0. The differences below zero are too small for those runs to tell, and weren't followed up. The list leaves out further states, from +0.3 up.", "Band gap (RPBE): none, or under 0.05 eV, as the valence and conduction bands touch or nearly do. The density of states at the Fermi level, averaged over about 0.1 eV, is 0.25 per eV per atom. Its spin polarisation is 67%, in favour of the majority spin. It is on the verge of being a half-metal, and isn't counted as one: the majority spin has a gap of 0.08 eV, with the Fermi level within 0.05 eV of its upper edge."]}, "run_times": {"this_calculation": ["The learned potential PET-OMat, first guess at the structure, which DFT may not use (36 atoms): 11 s on 4 vCPUs (Intel Xeon).", "RPBE single point, 22 runs (spin-polarised): from 17 s (36 atoms, 12 k-points) to 3.5 min (36 atoms, 72 k-points) on 16 vCPUs, summing to 32 min.", "RPBE relaxation, 3 runs (36 atoms, spin-polarised): from 54 s (36 k-points, 2 steps) to 2.3 min (12 k-points, 12 steps) on 16 vCPUs (AMD EPYC), summing to 5.2 min.", "RPBE single point with band energies, 6 runs (36 atoms, 72 k-points, spin-polarised): from 77 s (bands at 10 k-points) to 3.4 min (bands at 99 k-points) on 16 vCPUs, summing to 12 min.", "Together these used 13 vCPU-hours."]}}